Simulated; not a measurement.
{"property": "XPS core-level shifts at a defect", "host": "monoclinic HfO₂", "formula": "HfO2", "space_group": "P2_1/c", "defect": "an interstitial B", "symbol": "B_i(-1)", "charge": -1, "series": ["Core-level shifts of B in monoclinic HfO₂", "Core-level shifts of the host's atoms around an interstitial guest in monoclinic HfO₂"], "method": "Every value is calculated by DFT, and not measured, in the plane-wave PAW program VASP 6.6.1. The cell has 144 sites, on a lattice from r²SCAN in our DFT code, with one mean-value k-point, a cutoff of 410 eV and the PAW files B_GW, Hf_sv_GW and O. The start is the lowest state of this charge in an earlier search of many sites, shapes and spins, in r²SCAN and HSE06. Its relaxation is in the meta-GGA r²SCAN, as a closed shell. That state's bonds, charges and core levels are used to choose at most three atoms, within 5.5 Å of the defect. On that structure, r²SCAN, the screened hybrid HSE06 and the GGA PBEsol give each one's binding energy as the difference of two total energies (ΔSCF), without and with a whole core hole. Its electron leaves the cell, the valence electrons relax, and the atoms and the other core electrons are held. The hole has no spin, and there is no spin–orbit coupling. Such an energy holds a constant of the PAW file, so only its shift is given, from a reference in the same supercell. Our own code aligns each cell with the perfect one by its far atoms' core levels, and takes out the potential of a charged defect's images, as Kumagai and Oba's point charges (Phys. Rev. B 89, 195205) in the crystal's calculated static permittivity. Bader charges are from critic2, with the smooth valence density summed in the whole density's basins, so they can differ from all-electron ones. The warm-ups start from neutral atoms' density, which in a charged cell draws a harmless warning from VASP's mixer (BRMIX).", "definitions": "A positive shift is to a higher binding energy. It's that between two peaks of one sample, with one Fermi level, in the limit of few defects. A defect that moves the Fermi level also moves all the peaks together, which isn't counted. A charged defect's own potential is counted, with no screening by free carriers or by a nearby defect of the other sign. The initial-state part is from the Kohn–Sham core level in the ground state, and the screening part is the rest, which is negative where the electrons screen the hole better than at the reference. The final state is the one that an SCF with a closed shell reached, and there are no satellites, widths or intensities. Few atoms lie beside a dilute defect, so a shift doesn't show that its peak could be seen. A small v is a vacancy.", "lab_check": "This method missed its lab check, whose mark was a mean miss of 25%. On 36 shifts of a host's atom with one or two known bonds changed, r²SCAN's mean miss was 0.63 eV, or 56% of the measured shifts' mean size (59% in HSE06 and 52% in PBEsol). Of the 34 that were measured at 0.3 eV or more, it gave 33 the right sign and 1 almost no shift, but it gave the smaller shift of Si–H in silicon the wrong sign. All are lines of O, C, Si, Ge or As, so no metal's line was checked, and none was measured at a lone defect in a bulk crystal. They are of the same bond at a surface, at an interface or in a film, where its strain, screening and charge differ. Our shift was too large in 13 of the 14 where our defect was charged (mostly O–H), and too small in 15 of the 22 where it was neutral. On 6 shifts between two forms of a guest, mostly in heavily doped or implanted samples, r²SCAN's mean miss was 2.55 eV (89%), with every sign right. Most of that miss is from two shifts in SiO₂ between forms of opposite charge, which it made about 2.5 times too large.", "known_error": "In our tests in r²SCAN, a cell about twice as large moved 35 shifts at 16 charged defects by a mean 0.02 eV (1.5% of their mean size) and at most 0.08, and 12 shifts at 6 neutral ones by a mean 0.04 eV (6%) and at most 0.15, at a deep defect in silicon. A cutoff of 600 eV with harder PAW files for the light elements moved 20 shifts by a mean 0.01 eV (0.7%). Like atoms' core levels in the perfect cells differ by up to 0.04 eV, and mostly by under 0.01, so a shift of under 0.1 eV means little. Searching 47 defects again, with three times the random moves, found a state that was over 0.1 eV lower at 5 of their 154 stable charges (3%), all in oxides.", "notes": ["In our test on one pair of gas molecules, the frozen core of this PAW file for B made the B 1s shift 7% larger than all-electron ΔSCF's in PySCF.", "In our tests on a few gas molecules, this PAW file for Hf, with its frozen core, made Hf 4f shifts from the HfO₂ molecule's line about 0.3 eV (19%) larger than all-electron ΔSCF's in PySCF."], "lines": [{"line": "B 1s", "atom": "B1", "which": "the defect's own B", "neighbours_in_r²SCAN": "1 O at 1.41 Å and 3 Hf at 2.31 to 2.42 Å", "Bader_charge_in_r²SCAN_e": 0.07, "against": "the line of B_Hf(-1) in the same crystal", "shift_eV": {"r²SCAN": -4.35, "HSE06": -4.3, "PBEsol": -3.75}, "agreement_between_methods": "The three methods agree on the sign. They span 0.60 eV, or 15% of their mean size.", "parts_in_r²SCAN_eV": {"initial_state": -2.65, "screening": -1.7}, "alignment_and_images_included_in_r²SCAN_eV": 0.18, "reference_sites_in_r²SCAN": [{"neighbours": "3 O at 1.36 to 1.40 Å and 1 Hf at 2.55 Å", "Bader_charge_e": 2.35}]}, {"line": "Hf 4f", "atom": "Hf3", "which": "the Hf whose bonds the defect changes most, or one of several such, which is on or near a site of its own, 2.3 Å from the nearest part of the defect", "neighbours_in_r²SCAN": "7 O at 2.12 to 2.27 Å and 1 B at 2.31 Å", "Bader_charge_in_r²SCAN_e": 2.45, "against": "the line of Hf in the perfect crystal", "note": "With the hole the far atoms feel only part of the charge that they do of a hole in the perfect crystal (72% in r²SCAN and 73% in PBEsol). So some charge may have fallen towards that hole, or another final state may lie close by, and this shift is less sure.", "shift_eV": {"r²SCAN": -1.17, "HSE06": -1.25, "PBEsol": -1.04}, "agreement_between_methods": "The three methods agree on the sign. They span 0.21 eV, or 18% of their mean size.", "parts_in_r²SCAN_eV": {"initial_state": -0.7, "screening": -0.47}, "alignment_and_images_included_in_r²SCAN_eV": -0.12, "reference_sites_in_r²SCAN": [{"neighbours": "7 O at 2.04 to 2.25 Å", "Bader_charge_e": 2.65}]}, {"line": "O 1s", "atom": "O2", "which": "the O whose bonds the defect changes most, or one of several such, which is on or near a site of its own, 1.4 Å from the nearest part of the defect", "neighbours_in_r²SCAN": "1 B at 1.41 Å and 3 Hf at 2.12 to 2.27 Å", "Bader_charge_in_r²SCAN_e": -1.51, "against": "the line of O on the same kind of site in the perfect crystal", "shift_eV": {"r²SCAN": 1.56, "HSE06": 1.56, "PBEsol": 1.56}, "shift_from_the_mean_line_of_all_its_sites_eV": {"r²SCAN": 1.31, "HSE06": 1.3, "PBEsol": 1.32}, "agreement_between_methods": "The three methods agree on the sign. They span 0.00 eV, or 0% of their mean size.", "parts_in_r²SCAN_eV": {"initial_state": 1.46, "screening": 0.1}, "alignment_and_images_included_in_r²SCAN_eV": -0.12, "reference_sites_in_r²SCAN": [{"share": 0.5, "neighbours": "4 Hf at 2.14 to 2.25 Å", "Bader_charge_e": -1.35, "shift_from_the_mean_eV": 0.24}, {"is_this_atom's": true, "share": 0.5, "neighbours": "3 Hf at 2.04 to 2.14 Å", "Bader_charge_e": -1.29, "shift_from_the_mean_eV": -0.24}]}], "structure_in_r²SCAN": {"shape": "One B lies between the sites, with 1 O at 1.41 Å and 3 Hf at 2.31 to 2.42 Å.", "largest_force_eV_per_Å": 0.02, "triplet_above_the_closed_shell_at_this_structure_and_k_point_eV": 1.39, "nearest_and_most_shifted_atoms": {"columns": "atom, x, y and z (Å from the defect's middle), Bader charge (e), and initial-state shift (eV; B 1s, Hf 4f and O 1s) from its own site in the perfect crystal, or for one of the defect's own atoms from its reference", "rows": ["B1 0.000 0.000 0.000 +0.07 -2.65", "O2 -0.472 -0.726 1.110 -1.51 +1.46", "Hf3 -2.103 0.585 0.747 +2.45 -0.70", "Hf4 0.962 -2.108 0.263 +2.48 -0.53", "O5 0.194 -1.623 -1.681 -1.27 +0.00", "Hf6 1.180 0.130 -2.106 +2.56 -0.38", "O7 -1.103 2.410 0.228 -1.29 -0.50", "O8 1.969 1.669 -0.846 -1.35 -0.24", "O9 1.401 1.635 1.744 -1.36 -0.06", "O10 2.620 -1.004 -0.671 -1.35 -0.43", "O11 -0.460 1.289 -2.562 -1.29 -0.20", "O12 1.946 -0.996 1.984 -1.36 -0.05", "O13 -2.735 -0.943 -0.630 -1.35 -0.20", "Hf14 0.415 0.121 3.024 +2.64 +0.06", "Hf15 2.988 0.519 0.746 +2.62 -0.21", "O16 -1.319 1.166 2.664 -1.30 -0.16", "O17 2.835 -0.992 -3.246 -1.35 -0.37", "Hf18 3.512 -2.470 -1.873 +2.64 -0.36"]}, "references": {"B_Hf(-1)": "One B lies between the sites, with 3 O at 1.36 to 1.40 Å and 1 Hf at 2.55 Å. A 7-fold site of Hf is empty, 1.27 Å from the B."}, "primitive_cell_Å": ["5.1136 0.0000 -0.0068", "0.0000 5.1816 0.0000", "-0.8647 0.0000 5.2237"], "supercell_matrix": [[-1, 2, -1], [1, 2, 1], [2, -1, -1]], "nearest_image_Å": 12.4}, "run_times": ["r²SCAN relaxation in VASP, with core levels and a triplet's single point, 2 runs (144 to 145 atoms): 1,125 to 1,191 s each on 16 vCPUs (AMD EPYC).", "r²SCAN relaxation of the perfect cell in VASP, with core levels and Bader charges (144 atoms): 341 s on 16 vCPUs (AMD EPYC).", "r²SCAN single point in VASP, and its Bader charges in critic2, 3 runs (144 to 145 atoms): 178 to 274 s each on 16 vCPUs (AMD EPYC, Intel Xeon).", "r²SCAN single points without a core hole and with each, in VASP, from a semilocal warm-up, 4 runs (144 to 145 atoms): 487 to 891 s each on 16 vCPUs (AMD EPYC, Intel Xeon).", "HSE06 single point without a core hole, in VASP, from a semilocal warm-up, 3 runs (144 to 145 atoms): 1,096 to 1,794 s each on 16 vCPUs (Intel Xeon).", "HSE06 single point with a core hole, in VASP, from a semilocal warm-up, 7 runs (144 to 145 atoms): 1,053 to 1,759 s each on 16 vCPUs (AMD EPYC, Intel Xeon).", "PBEsol single points without a core hole and with each, in VASP, from a semilocal warm-up, 4 runs (144 to 145 atoms): 166 to 549 s each on 16 vCPUs (AMD EPYC, Intel Xeon).", "PBEsol single point without a core hole, in VASP, from a semilocal warm-up (144 atoms): 222 s on 16 vCPUs (AMD EPYC)."]}